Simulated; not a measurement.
{"formula": "SrSnVF6", "space_group": "P-31c", "property": "dielectric response", "method": {"name": "r²SCAN+U (U = 1 eV on V) finite displacements for the vibrations and the Born charges, by forces and Berry phases, and HSE06 perturbation theory for the electronic permittivity, at 0 K, in its magnetic order", "program": "dft", "known_error": "In our tests of this method on magnetic insulators in which HSE06 gave a value, most of them with a U, the electronic permittivity was typically 5% from the measured one (12 crystals, whose mean errors reached 10%), and the static one typically 7% (15, many measured at room temperature, whose mean errors reached 21%)."}, "notes": ["Perturbation theory here doesn't take r²SCAN with spin, so the electronic permittivity is HSE06's, on the same structure.", "The indices and the reflectance, at normal incidence, hold well below the gap and above the vibrations, and the polarisability is by Clausius and Mossotti's relation. A single permittivity is a mean over directions, and the single index and the reflectance follow from the mean electronic permittivity. The principal indices are listed lowest first, and the birefringence is their spread.", "Tensors have x along a and y in the plane of a and b, and a Born tensor is that of the atom at its site's listed position, with a row for each direction of the field.", "The listed frequencies are harmonic, at Γ and transverse, with each degenerate set given once, and a negative one is imaginary. Stability away from Γ wasn't calculated.", "The values leave out spin–orbit coupling.", "The remaining notes are on the crystal's structure and ground state.", "In our tests on five chlorides and bromides, the gap in r²SCAN with a U was up to 1.5 eV too narrow. We have tested no fluoride, whose gap may be several eV too narrow.", "r²SCAN+U can choose the wrong magnetic order, or give one to a crystal that really has none."], "caution": "Some of these results are doubtful; see the notes after them.", "structure": {"cell": {"a": 6.027, "c": 9.13}, "sites": [["Sr", "2c", "1/3", "2/3", 0.25], ["Sn", "2b", 0, 0, 0], ["V", "2d", "2/3", "1/3", 0.25], ["F", "12i", 0.0412, 0.3671, 0.6297]], "relaxed_in": "r²SCAN+U (U = 1 eV on V)", "starting_structure": "a calculated one from the Alexandria database"}, "values": {"static_permittivity": null, "electronic_permittivity": 2.63, "ionic_permittivity": null, "refractive_index": 1.62, "principal_refractive_indices": [1.605, 1.628, 1.628], "birefringence": 0.023, "reflectance_below_the_gap": 0.056, "electronic_polarisability_Å3_per_formula_unit": 12.1, "static_permittivity_tensor": null, "electronic_permittivity_tensor": [[2.65, 0, 0], [0, 2.65, 0], [0, 0, 2.58]], "born_charges_e": [{"site": "Sr", "mean": 2.58, "tensor": [[2.74, 0, 0], [0, 2.74, 0], [0, 0, 2.25]]}, {"site": "Sn", "mean": 3.15, "tensor": [[3.39, -0.06, 0], [0.06, 3.39, 0], [0, 0, 2.66]]}, {"site": "V", "mean": 2.11, "tensor": [[2.17, 0, 0], [0, 2.17, 0], [0, 0, 1.99]]}, {"site": "F", "mean": -1.31, "tensor": [[-1.06, 0.15, 0.22], [0.21, -1.71, -0.69], [0.27, -0.81, -1.15]]}], "infrared_active_frequencies_cm-1": [-102, 63, 90, 93, 95, 122, 132, 195, 208, 247, 248, 292, 340, 360], "permittivity_that_each_adds": null, "other_optical_frequencies_cm-1": [35, 83, 97, 101, 120, 131, 186, 216, 220, 222, 254, 268, 281, 317, 317, 321, 378, 400, 412, 437], "highest_polar_longitudinal_frequency_cm-1": 465}, "ground_state": {"method": "r²SCAN+U", "program": "dft", "energy_above_hull_meV_per_atom": 162, "magnetic_order": "ferromagnetic", "kind_of_order_is_decided_in_this_method": false}, "notes_on_the_results": {"notes": ["The static permittivity is too unsure to count as a result. A vibration at Γ is imaginary, at 102i cm⁻¹, so in r²SCAN+U the crystal would distort, unless zero-point motion or heat holds it. The ions' response holds only at a minimum. Moving the atoms along the vibration at 102i cm⁻¹ would lower the space group to P31c. From the electrons and the real vibrations alone, the static permittivity would be 21.9 in the plane of a and b and 12.2 along c, with a mean of 18.6. That leaves out a polar vibration that came out imaginary or at zero, so a real crystal's value may be far higher for a field along that vibration's dipole.", "The lowest optical vibration's kinetic energy is 89% F, and the highest one's 69% F and 29% V.", "Where the gap without exact exchange is narrow or closed, as it is here, HSE06's electronic permittivity can be far off.", "The structure's symmetry forbids piezoelectricity.", "For comparison, the crystal was relaxed again and calculated wholly in PBEsol, with a U of 2.4 eV on V. Its volume there is 0.9% larger. Its gap on the k-mesh is then 1.77 eV. That gives a mean electronic permittivity of 2.89 and no firm static one, with the lowest vibration at 60i cm⁻¹. That relaxation, and any run in PBEsol with phonons or Berry phases, count in this record's times, but not in its values.", "The remaining notes are on the crystal's structure and ground state.", "The magnetic order is undecided, since the lowest states are too close to rank with confidence."]}, "run_times": {"this_property": ["r²SCAN+U finite-difference Γ-point phonons with their ground state (18 atoms, 75 k-points, spin-polarised): 4.7 min on 16 vCPUs (Intel Xeon).", "r²SCAN+U single point with Berry-phase polarisation (18 atoms, 100 k-points, spin-polarised): 20 s on 4 vCPUs (Intel Xeon).", "r²SCAN+U single point with Berry-phase polarisation, 9 runs (18 atoms, 100 k-points, spin-polarised): 33 s to 1.7 min each on 16 vCPUs (Intel Xeon), summing to 7.2 min.", "HSE06 single point (18 atoms, 18 k-points, spin-polarised): 47 s on 16 vCPUs (Intel Xeon).", "HSE06 DFPT permittivity and Born charges with their ground state (18 atoms, 18 k-points, further k-points of its own for the field's response, spin-polarised): 5.5 min on 32 vCPUs (Intel Xeon).", "PBEsol+U single point, 2 runs (18 atoms, spin-polarised): 14 s (48 k-points) and 36 s (196 k-points) on 4 vCPUs (Intel Xeon).", "PBEsol+U relaxation (18 atoms, 48 k-points, spin-polarised, 8 steps): 13 s on 16 vCPUs (AMD EPYC).", "PBEsol+U single point with band energies, 3 runs (18 atoms, 196 k-points, spin-polarised): from 11 s (bands at 12 k-points) to 16 s (bands at 51 k-points) on 16 vCPUs (AMD EPYC), summing to 40 s.", "PBEsol+U DFPT Γ-point phonons, permittivity and Born charges with their ground state (18 atoms, 75 k-points, further k-points of its own for the field's response, spin-polarised): 93 s on 16 vCPUs (Intel Xeon).", "Together these used 7.0 vCPU-hours."]}}